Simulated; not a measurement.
{"series": "Ions by the loss of X from AlEtX2, in the gas", "what_changes": "the ligand X", "about": "These values are gathered from the members' own records, and the series may have further members that aren't given here. A pair of members is compared in the methods that have both. The methods disagree on it if two put it in opposite orders, each by more than any stated margin, and it's otherwise too close to tell if one is within that margin. Signs are counted likewise. A percentage is null where the mean size is within the margin. Agreement between methods doesn't show that they're right.", "quantities": [{"quantity": "the threshold at 0 K of dissociative attachment, with the electron on what is lost, in eV", "methods_and_checks": ["A threshold is the least energy that an electron has to bring for the parts at rest, with no barrier or resonance calculated, and a negative one means that the step gives out energy. Single points in PySCF, in a triple-zeta basis with diffuse functions (quadruple zeta for CCSD(T)), on ωB97X-D3(BJ) structures, with a shared spin–orbit shift and, unless the value is vertical, zero-point energy. A member may never have been made. Each ion has the lowest form that any start reached. Other isomers weren't searched for, and may lie lower. Thresholds of attachment aren't checked against measurements."], "members": [{"member": "e⁻ + AlH2Et → AlHEt + H⁻ (X = H)", "ωB97M-V": 2.89, "PBE0-D3(BJ)": 2.79, "r²SCAN-D4": 2.74, "B2GP-PLYP-D3(BJ)": 3.0, "CCSD(T)": 2.88}, {"member": "e⁻ + AlMe2Et → AlMeEt + CH3⁻ (X = Me)", "ωB97M-V": 3.56, "PBE0-D3(BJ)": 3.44, "r²SCAN-D4": 3.37, "B2GP-PLYP-D3(BJ)": 3.48, "CCSD(T)": 3.47}, {"member": "e⁻ + AlEtCl2 → AlEtCl + Cl⁻ (X = Cl)", "ωB97M-V": 1.58, "PBE0-D3(BJ)": 1.44, "r²SCAN-D4": 1.45, "B2GP-PLYP-D3(BJ)": 1.53, "CCSD(T)": 1.59}], "agreement": {"margin": 0.05, "all methods": {"on_each_member's_sign": {"agree": 3, "disagree": 0}, "on_each_pair's_order": {"agree": 3, "disagree": 0}}, "PBE0-D3(BJ) against ωB97M-V": {"on_each_member's_sign": {"agree": 3, "disagree": 0}, "on_each_pair's_order": {"agree": 3, "disagree": 0}, "mean_difference": -0.12, "mean_absolute_difference_as_percent_of_the_mean_size": 4.5, "mean_absolute_difference_in_changes_between_members_as_percent_of_their_mean_size": 2.0}, "r²SCAN-D4 against ωB97M-V": {"on_each_member's_sign": {"agree": 3, "disagree": 0}, "on_each_pair's_order": {"agree": 3, "disagree": 0}, "mean_difference": -0.157, "mean_absolute_difference_as_percent_of_the_mean_size": 5.9, "mean_absolute_difference_in_changes_between_members_as_percent_of_their_mean_size": 3.0}, "B2GP-PLYP-D3(BJ) against ωB97M-V": {"on_each_member's_sign": {"agree": 3, "disagree": 0}, "on_each_pair's_order": {"agree": 3, "disagree": 0}, "mean_difference": -0.00667, "mean_absolute_difference_as_percent_of_the_mean_size": 3.0, "mean_absolute_difference_in_changes_between_members_as_percent_of_their_mean_size": 9.6}, "CCSD(T) against ωB97M-V": {"on_each_member's_sign": {"agree": 3, "disagree": 0}, "on_each_pair's_order": {"agree": 3, "disagree": 0}, "mean_difference": -0.03, "mean_absolute_difference_as_percent_of_the_mean_size": 1.4, "mean_absolute_difference_in_changes_between_members_as_percent_of_their_mean_size": 5.1}}}, {"quantity": "the threshold at 0 K of dissociative ionisation, in eV", "methods_and_checks": ["A threshold is the least energy that an electron has to bring for the parts at rest, with no barrier or resonance calculated, and a negative one means that the step gives out energy. Single points in PySCF, in a triple-zeta basis with diffuse functions (quadruple zeta for CCSD(T)), on ωB97X-D3(BJ) structures, with a shared spin–orbit shift and, unless the value is vertical, zero-point energy. A member may never have been made. Each ion has the lowest form that any start reached. Other isomers weren't searched for, and may lie lower. The check that follows covers only the members that are marked as within it. On 16 measured thresholds of dissociative ionisation (of halomethanes, three hydrides and three carbonyls), ωB97M-V is off by a mean of 0.25 eV (2.1%), which passes the limit of 3% that was set beforehand, as do its trends."], "members": [{"member": "e⁻ + AlH2Et → AlHEt⁺ + H + 2 e⁻ (X = H)", "ωB97M-V": 10.03, "PBE0-D3(BJ)": 9.96, "r²SCAN-D4": 10.08, "B2GP-PLYP-D3(BJ)": 9.98, "CCSD(T)": 10.12}, {"member": "e⁻ + AlMe2Et → AlMeEt⁺ + CH3 + 2 e⁻ (X = Me)", "ωB97M-V": 9.57, "PBE0-D3(BJ)": 9.5, "r²SCAN-D4": 9.45, "B2GP-PLYP-D3(BJ)": 9.47, "CCSD(T)": 9.64}, {"member": "e⁻ + AlEtCl2 → AlEtCl⁺ + Cl + 2 e⁻ (X = Cl)", "ωB97M-V": 11.9, "PBE0-D3(BJ)": 11.88, "r²SCAN-D4": 11.98, "B2GP-PLYP-D3(BJ)": 11.85, "CCSD(T)": 11.96}], "agreement": {"margin": 0.05, "all methods": {"on_each_member's_sign": {"agree": 3, "disagree": 0}, "on_each_pair's_order": {"agree": 3, "disagree": 0}}, "PBE0-D3(BJ) against ωB97M-V": {"on_each_member's_sign": {"agree": 3, "disagree": 0}, "on_each_pair's_order": {"agree": 3, "disagree": 0}, "mean_difference": -0.0533, "mean_absolute_difference_as_percent_of_the_mean_size": 0.5, "mean_absolute_difference_in_changes_between_members_as_percent_of_their_mean_size": 2.1}, "r²SCAN-D4 against ωB97M-V": {"on_each_member's_sign": {"agree": 3, "disagree": 0}, "on_each_pair's_order": {"agree": 3, "disagree": 0}, "mean_difference": 0.00333, "mean_absolute_difference_as_percent_of_the_mean_size": 0.8, "mean_absolute_difference_in_changes_between_members_as_percent_of_their_mean_size": 8.6}, "B2GP-PLYP-D3(BJ) against ωB97M-V": {"on_each_member's_sign": {"agree": 3, "disagree": 0}, "on_each_pair's_order": {"agree": 3, "disagree": 0}, "mean_difference": -0.0667, "mean_absolute_difference_as_percent_of_the_mean_size": 0.6, "mean_absolute_difference_in_changes_between_members_as_percent_of_their_mean_size": 2.1}, "CCSD(T) against ωB97M-V": {"on_each_member's_sign": {"agree": 3, "disagree": 0}, "on_each_pair's_order": {"agree": 3, "disagree": 0}, "mean_difference": 0.0733, "mean_absolute_difference_as_percent_of_the_mean_size": 0.7, "mean_absolute_difference_in_changes_between_members_as_percent_of_their_mean_size": 1.3}}}, {"quantity": "the threshold at 0 K of dissociative attachment, with the electron on what remains, in eV", "methods_and_checks": ["A threshold is the least energy that an electron has to bring for the parts at rest, with no barrier or resonance calculated, and a negative one means that the step gives out energy. Single points in PySCF, in a triple-zeta basis with diffuse functions (quadruple zeta for CCSD(T)), on ωB97X-D3(BJ) structures, with a shared spin–orbit shift and, unless the value is vertical, zero-point energy. A member may never have been made. Each ion has the lowest form that any start reached. Other isomers weren't searched for, and may lie lower. Thresholds of attachment aren't checked against measurements."], "members": [{"member": "e⁻ + AlH2Et → AlHEt⁻ + H (X = H)", "ωB97M-V": 2.62, "PBE0-D3(BJ)": 2.48, "r²SCAN-D4": 2.57, "B2GP-PLYP-D3(BJ)": 2.63, "CCSD(T)": 2.54}, {"member": "e⁻ + AlMe2Et → AlMeEt⁻ + CH3 (X = Me)", "ωB97M-V": 2.64, "PBE0-D3(BJ)": 2.54, "r²SCAN-D4": 2.46, "B2GP-PLYP-D3(BJ)": 2.58, "CCSD(T)": 2.49}, {"member": "e⁻ + AlEtCl2 → AlEtCl⁻ + Cl (X = Cl)", "ωB97M-V": 3.56, "PBE0-D3(BJ)": 3.53, "r²SCAN-D4": 3.67, "B2GP-PLYP-D3(BJ)": 3.58, "CCSD(T)": 3.49}], "agreement": {"margin": 0.05, "all methods": {"on_each_member's_sign": {"agree": 3, "disagree": 0}, "on_each_pair's_order": {"agree": 2, "disagree": 1}}, "PBE0-D3(BJ) against ωB97M-V": {"on_each_member's_sign": {"agree": 3, "disagree": 0}, "on_each_pair's_order": {"agree": 2, "disagree": 0, "too_close_to_tell": 1}, "mean_difference": -0.09, "mean_absolute_difference_as_percent_of_the_mean_size": 3.1, "mean_absolute_difference_in_changes_between_members_as_percent_of_their_mean_size": 11.7}, "r²SCAN-D4 against ωB97M-V": {"on_each_member's_sign": {"agree": 3, "disagree": 0}, "on_each_pair's_order": {"agree": 2, "disagree": 0, "too_close_to_tell": 1}, "mean_difference": -0.04, "mean_absolute_difference_as_percent_of_the_mean_size": 3.9, "mean_absolute_difference_in_changes_between_members_as_percent_of_their_mean_size": 30.9}, "B2GP-PLYP-D3(BJ) against ωB97M-V": {"on_each_member's_sign": {"agree": 3, "disagree": 0}, "on_each_pair's_order": {"agree": 2, "disagree": 0, "too_close_to_tell": 1}, "mean_difference": -0.01, "mean_absolute_difference_as_percent_of_the_mean_size": 1.0, "mean_absolute_difference_in_changes_between_members_as_percent_of_their_mean_size": 8.5}, "CCSD(T) against ωB97M-V": {"on_each_member's_sign": {"agree": 3, "disagree": 0}, "on_each_pair's_order": {"agree": 2, "disagree": 0, "too_close_to_tell": 1}, "mean_difference": -0.1, "mean_absolute_difference_as_percent_of_the_mean_size": 3.4, "mean_absolute_difference_in_changes_between_members_as_percent_of_their_mean_size": 8.5}}}]}